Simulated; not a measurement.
{"formula": "Sc3Mg2Ag4", "space_group": "P-3m1", "property": "orbital make-up of the electronic states", "method": {"name": "r²SCAN, with Löwdin's projections of the states", "program": "our DFT code", "known_error": "In our tests on 61 crystals, our DFT code and VASP agreed within 0.05 eV on a centre and 1 point on a share nine times in ten, but another choice of orbitals often changes a share by 10 to 60% of itself, and typically moves a centre by 0.1 eV, or by 0.3 for an early metal's d and 0.7 for a metal's p."}, "notes": ["Our DFT code projects the states on free atoms' orbitals, made orthogonal by Löwdin's method, and our own script averages over energy, so counts and shares are approximate.", "A shell's centre is the mean energy of the middle 80% of its filled states, over all its element's atoms, and its marks are the means around their 10% and 90% points. Its count includes its share of the bonds, so a formally empty shell has one too.", "Energies are from the Fermi level, and states are counted down to −12 eV, or −17 for Sc 3d. A shell may have gaps between its marks, so its centre is a mean and needn't be a level. Weight in a distant band can pull a mark far out, and the centre too.", "Densities of states are of both spins, and are converged to about 5%, except beside narrow peaks and in dips. Those at the Fermi level are averaged over about 0.1 eV, so beside a steep edge they take in its tail.", "The rest of the states lies in shells that aren't named, such as most elements' outer s, or in no orbital, as between the atoms. Most metals' empty p shells aren't projected on, so their neighbours' counts and shares take in part of that weight.", "The d shell of Sc is wide enough to take in part of the neighbours' states, so its weight in the filled states and at the Fermi level can be too high."], "values": {"filled_shells": {"Sc 3d": {"electrons_per_atom": 2.0, "centre_eV": -1.43, "lower_mark_eV": -5.1, "upper_mark_eV": -0.1}, "Ag 4d": {"electrons_per_atom": 9.8, "centre_eV": -5.28, "lower_mark_eV": -5.8, "upper_mark_eV": -4.6}}, "states_at_the_fermi_level_per_eV_per_atom": 0.77, "mean_states_per_eV_per_atom_in_ranges_from_the_fermi_level": {"−1.5 to 0 eV": 0.55, "−0.3 to 0 eV": 0.7, "0 to 0.3 eV": 0.71, "0 to 1.5 eV": 0.66}, "shares_at_the_fermi_level_percent": {"Sc 3d": 67, "Ag 4d": 4, "the rest": 29}, "states_at_the_fermi_level_per_eV_per_atom_of_its_element": {"Sc 3d": 1.55, "Ag 4d": 0.064}}, "structure": {"cell": {"a": 4.781, "c": 8.912}, "sites": [["Sc", "1a", 0, 0, 0], ["Sc", "2d", "1/3", "2/3", 0.4121], ["Mg", "2d", "1/3", "2/3", 0.7786], ["Ag", "2c", 0, 0, 0.3378], ["Ag", "2d", "1/3", "2/3", 0.0929]], "relaxed_in": "r²SCAN", "starting_structure": "a calculated one from the Alexandria database"}, "ground_state": {"method": "r²SCAN", "program": "our DFT code", "energy_above_hull_meV_per_atom": 41, "magnetic_order": "none"}, "notes_on_the_results": {"notes": ["Within 1.5 eV of the Fermi level the density of states, per eV and atom and averaged over about 0.1 eV, is highest (1.02) at +0.90 eV. Within 1.5 eV of the Fermi level it is lowest (0.35) at −1.45 eV."]}, "run_times": {"this_property": ["Our DFT code, r²SCAN single point with density of states (9 atoms, 324 k-points, 2,048-point k-mesh for the density of states): 16 s on 16 vCPUs (AMD EPYC)."]}}